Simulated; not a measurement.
{"subject": "Diffusion of one Ru adatom on two layers of pseudomorphic Mo on Ta(110)", "series": ["Adatoms on two layers of pseudomorphic Mo on Ta(110), in which the adatom changes", "Ru adatoms on Ta(110), with a pseudomorphic cap beneath them, in which the cap changes"], "substrate": "The cell has Mo₃₂Ta₄₈ and one adatom, in 11.41 × 11.41 Å at 109°, and is 24.8 Å high. It was cut from the bcc crystal (a = 3.294 Å in r²SCAN+rVV10), with close-packed rows along x, and its lowest 32 atoms are held. The added element's arrangement is a chosen model, begun on the sites that continue the metal's own stacking, and wasn't compared with others, such as mixed, clustered or misfitted ones. The clean slab was relaxed in each semilocal method, also from one random shake, which found nothing lower by over 0.02 eV. No other reconstruction was tried, whatever the real face does.", "method": {"r²SCAN+rVV10": "Plane-wave PAW in the DFT code, with a cutoff of 450 eV (the middle of a smooth one), 3 × 3 k-points centred on Γ, Gaussian smearing of 0.15 eV extrapolated to zero, and a dipole correction. Spin is collinear, with a free moment. Each site and saddle is converged to 0.03 eV/Å on DFT's own forces, and each saddle's DFT curvature along its path is negative or nearly zero, unless a doubt says otherwise. Forces had an SCF tolerance of 1e-6 eV an atom, which is looser than the default. Each energy had the default, and the program's search for lower electronic states.", "PBEsol": "Converged in the same way at its own lattice constant (-0.4%), with a cutoff of 420 eV. Its points began at r²SCAN+rVV10's, and it had no search of its own for other sites or paths.", "RPBE": "Converged in the same way at its own lattice constant (+1.4%), with a cutoff of 420 eV. Its points began at r²SCAN+rVV10's, and it had no search of its own for other sites or paths.", "search": "The learned potential PET-MAD-S v1.6.0 and then PET-OMat-S v1.0.0, corrected to this case's 15 r²SCAN+rVV10 points, proposed the structures. From 6 unlike places it found 1 site and traced 2 paths between sites, and 1 exchange with one surface atom, of which DFT followed the lowest if it came within about 0.6 eV of the hops. Every energy here is DFT's, but which sites a saddle joins, and the stability of each point in other directions, rest on that corrected potential. An exchange that DFT didn't follow can still end far below the adatom's lowest site.", "left_out": "The energies have no zero-point or thermal part, and no spin–orbit coupling. The cell is neutral, and the surface has no defects but those named."}, "known_errors": ["No measurement on a strained, capped, alloyed or partly covered metal was compared. Against 87 measured barriers on flat faces, mostly of metals, r²SCAN+rVV10's median error is 26% (0.08 eV), more often too high than too low, which misses our mark of 20%. Between cases that share an adatom or a substrate and differ by over 0.1 eV, it has the right order in 169 of 186 pairs, with a mean error of 47% of the mean difference. The measurements have errors too, and those of different laboratories sometimes differ severalfold. On the 67 that all three have, the median errors are 25% in r²SCAN+rVV10, 26% in PBEsol and 19% in RPBE.", "Against 26 measured adsorption energies of metal atoms, nearly all on metals, r²SCAN+rVV10's median error is 26% (0.53 eV; always guessing the measured median gives 15%), and it binds too strongly in 21. That misses our mark of 10%.", "A harder search from other starts, begun on another potential, was made for 24 random cases of this sort. It changed none of 31 barriers by over 0.03 eV, and 2 more had a value in only one of the searches. Rearranged structures are only met by chance, and it met one over 0.1 eV below the usual search's lowest in 1 of those cases. In one its lowest site was 1.6 eV (20%) higher.", "In 15 random cases on flat metals, two more layers with a finer k-mesh and more vacuum changed barriers by a mean of 0.01 eV (2% of their mean size) and at most 0.03 eV, and adsorption energies by a mean of 0.04 eV (1% or less of their mean size) and at most 0.14 eV. In 1 case the larger cell gave no barrier. In one more the two cells' lowest sites were unlike structures, 2.8 eV apart.", "In 11 random cases on flat metals, a wider cell changed barriers by a mean of 0.01 eV (3% of their mean size) and at most 0.07 eV, and adsorption energies by a mean of 0.04 eV (1% of their mean size) and at most 0.11 eV. In one more the two cells' lowest sites were unlike structures, 1.1 eV apart."], "meanings": "An adsorption energy is from the clean slab and the free atom, and is negative where the atom binds. A barrier for hopping is the highest saddle on the lowest route that was found from the adatom's lowest site to a copy of it, less that site's energy. A structure counts as rearranged, and not as a site, if an atom of the slab has left its place, or if the adatom lies over 2 Å below where it would touch the slab from above (by covalent radii).", "energies_eV": {"barrier for hopping, in the easiest direction": {"r²SCAN+rVV10": 0.626, "PBEsol": 0.642, "RPBE": 0.601}, "adsorption energy": {"r²SCAN+rVV10": -5.934, "PBEsol": -6.941, "RPBE": -5.512}}, "agreement_between_methods": ["The barrier for hopping spans 0.041 eV among these 3 methods, or 7% of their mean size.", "The adsorption energy spans 1.429 eV among these 3 methods, or 23% of their mean size.", "They agree on the sign of each energy that more than one of them gives."], "rates_per_second": {"about": "At 25, 100, 250 and 400 °C, for crossing one copy of that saddle from the site that its barrier counts from, by transition-state theory with no tunnelling or recrossing. Every method takes r²SCAN+rVV10's prefactors, which treat the adatom alone, on a held slab, as a quantum harmonic oscillator. The prefactors haven't been checked against measurements, and an error of 0.1 eV in a barrier changes a rate 49-fold at 25 °C and 5.6-fold at 400 °C.", "hopping, in the easiest direction": {"prefactor": "1.5e12, 1.5e12, 1.5e12, 1.5e12 (from vibrations of 1.5, 3.5 and 6.2 THz at the site, and 3.6 and 6.2 THz across the saddle)", "r²SCAN+rVV10": "3.8e1, 5.1e3, 1.4e6, 3.0e7", "PBEsol": "2.1e1, 3.1e3, 9.5e5, 2.3e7", "RPBE": "1.0e2, 1.1e4, 2.4e6, 4.6e7", "fastest_over_slowest": "4.9, 3.6, 2.5, 2"}}, "routes_in_r²SCAN+rVV10": {"barrier for hopping, in the easiest direction": "Routes of this height span the whole plane. On the corrected potential one of them has 1 move, of 2.9 Å, and advances by (-2.9, 0.0) Å."}, "sites_and_saddles_in_r²SCAN+rVV10": {"lowest site": {"place": "a long bridge (the lattice's own site)", "nearest_neighbours_A": "2 Mo at 2.39, 2 Mo at 2.79", "height_over_the_clean_slab's_outermost_atom_A": 1.66, "most_displaced_atom_of_the_slab": "Mo, by 0.09 Å", "adatom's_Bader_charge_e": -0.68, "adatom's_Hirshfeld_moment_muB": 0.0, "change_in_the_work_function_eV": -0.2, "atoms_around_the_adatom_A": "Ru 0.00 0.00 0.00; Mo -1.00 -1.42 -1.63; Mo 1.00 1.42 -1.63; Mo -1.88 1.33 -1.59; Mo 1.88 -1.33 -1.59; Mo 0.00 0.00 -3.66"}, "saddle of the hop": {"energy_over_the_lowest_site_eV": 0.626, "place": "a short bridge", "nearest_neighbours_A": "2 Mo at 2.32", "height_over_the_clean_slab's_outermost_atom_A": 1.73, "most_displaced_atom_of_the_slab": "Mo, by 0.14 Å", "adatom's_Bader_charge_e": -0.58, "adatom's_Hirshfeld_moment_muB": 0.42, "cell's_moment_muB": 0.5, "change_in_the_work_function_eV": -0.16, "adatom's_rough_share_of_the_motion_along_the_path": 0.94, "atoms_around_the_adatom_A": "Ru 0.00 0.00 0.00; Mo -1.56 -0.03 -1.71; Mo 1.56 0.03 -1.71; Mo -0.48 -2.63 -1.67; Mo 0.48 2.63 -1.67; Mo -0.46 1.35 -3.71; Mo 0.46 -1.35 -3.71; Mo -2.41 2.66 -1.71; Mo 2.41 -2.66 -1.71"}}, "clean_surface": {"work_function_eV": {"r²SCAN+rVV10": 4.53, "PBEsol": 4.49, "RPBE": 4.22}, "top_layer's_d_band_centre_from_the_Fermi_level_eV": {"r²SCAN+rVV10": {"Mo": -0.05}}}, "free_atom": {"moment_muB": {"r²SCAN+rVV10": 4.0, "PBEsol": 4.0, "RPBE": 4.0}}, "run_times": ["r²SCAN+rVV10 relaxation of a bulk metal in the DFT code (1 atoms): 12 s on 8 vCPUs (AMD EPYC).", "r²SCAN+rVV10 relaxation of a clean slab (80 atoms): 1,006 s on 16 vCPUs (AMD EPYC).", "search for sites and paths on the learned potential PET-MAD-S v1.6.0 (81 atoms): 257 s on 8 vCPUs (AMD EPYC).", "r²SCAN+rVV10 single points that steer the search in the DFT code, 2 runs (81 atoms): 612 to 992 s each on 16 vCPUs (AMD EPYC, Intel Xeon).", "search for sites and paths on the learned potential PET-OMat-S v1.0.0, corrected to the DFT points so far, 2 runs (81 atoms): 161 to 181 s each on 8 vCPUs (AMD EPYC).", "r²SCAN+rVV10 points that settle a minimum, and its search for lower states, in the DFT code (81 atoms): 7,516 s on 16 vCPUs (Intel Xeon).", "convergence of a site or saddle in the DFT code, with no result as it ran out of memory: 1,018 s on 16 vCPUs (AMD EPYC).", "r²SCAN+rVV10 points that settle a saddle, and its search for lower states, in the DFT code (81 atoms): 1,165 s on 32 vCPUs (Intel Xeon).", "r²SCAN+rVV10 single point of a clean slab, with the search for lower states, in the DFT code (80 atoms): 1,041 s on 16 vCPUs (AMD EPYC).", "r²SCAN+rVV10 states of a free atom in the DFT code (1 atoms): 40 s on 8 vCPUs (AMD EPYC).", "r²SCAN+rVV10 single points for the adatom's vibrations in the DFT code, 2 runs (81 atoms): 962 to 2,122 s each on 16 vCPUs (AMD EPYC 9755, Intel Xeon).", "PBEsol relaxation of a bulk metal in the DFT code (1 atoms): 8 s on 8 vCPUs (AMD EPYC).", "PBEsol relaxation of a clean slab, 2 runs (80 atoms): 42 to 503 s each on 16 vCPUs (AMD EPYC).", "PBEsol single point of a clean slab, with the search for lower states, in the DFT code (80 atoms): 671 s on 16 vCPUs (Intel Xeon).", "PBEsol states of a free atom in the DFT code (1 atoms): 14 s on 8 vCPUs (AMD EPYC).", "PBEsol points that settle a minimum, and its search for lower states, in the DFT code (81 atoms): 1,116 s on 16 vCPUs (AMD EPYC).", "PBEsol points that settle a saddle, and its search for lower states, in the DFT code (81 atoms): 1,547 s on 16 vCPUs (Intel Xeon).", "RPBE relaxation of a bulk metal in the DFT code (1 atoms): 9 s on 8 vCPUs (AMD EPYC).", "RPBE relaxation of a clean slab, 2 runs (80 atoms): 48 to 548 s each on 16 vCPUs (AMD EPYC).", "RPBE single point of a clean slab, with the search for lower states, in the DFT code (80 atoms): 905 s on 16 vCPUs (AMD EPYC).", "RPBE states of a free atom in the DFT code (1 atoms): 16 s on 8 vCPUs (AMD EPYC).", "RPBE points that settle a minimum, and its search for lower states, in the DFT code (81 atoms): 1,246 s on 16 vCPUs (Intel Xeon 6975P-C).", "RPBE points that settle a saddle, and its search for lower states, in the DFT code (81 atoms): 2,445 s on 16 vCPUs (Intel Xeon)."]}